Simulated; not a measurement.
{"formula": "Ru2GeP", "space_group": "P2_1/c", "property": "relaxed structure and formation energy", "method": {"name": "r²SCAN", "program": "dft", "known_error": "On compounds other than oxides and halides in our tests, it missed measured formation enthalpies by 0.06 eV per atom and volumes by 1.6% on average. Its competing phases and elements may have used any of our builds. Put on one zero, their energies agreed within 0.13 meV per atom in nine of ten, but about one magnetic run in fifty ended in another state."}, "notes": ["A learned potential took the relaxation's first steps, and DFT finished it. No distortion of lower symmetry was looked for, except any that an order of spins or orbitals brings, so the crystal may be unstable against one.", "The hull is built from a list of measured and predicted phases of these elements, in the same method. Most of those were relaxed by a learned potential and then loosely by DFT, which in a few left the potential's cell as it was.", "In our tests the cohesive energies of 22 transition metals missed by 0.4 eV per atom on average, and a compound carries its elements' errors in proportion.", "The states at the Fermi level are averaged over about 0.1 eV.", "A label such as Ru1 counts that element's sites, in the structure's order.", "The formation energy is relative to hcp Ru, diamond Ge and black P (measured enthalpies usually start from red P or else from white P, which lies higher).", "Our list of phases has no other structure of this formula, so none was compared."], "structure": {"cell": {"a": 6.249, "b": 6.284, "c": 5.704, "beta": 90.06}, "sites": [["Ru", "4e", 0.1005, 0.2061, 0.491], ["Ru", "4e", 0.3521, 0.6985, 0.011], ["Ge", "4e", 0.3769, 0.0662, 0.1877], ["P", "4e", 0.1275, 0.5542, 0.3055]], "relaxed_in": "r²SCAN", "before_relaxation": {"source": "a calculated one from the Alexandria database", "space_group": "P2_1/c", "cell": {"a": 6.31, "b": 6.323, "c": 5.742, "beta": 90.04}, "sites": [["Ru", "4e", 0.0992, 0.206, 0.4911], ["Ru", "4e", 0.3509, 0.6975, 0.0112], ["Ge", "4e", 0.377, 0.0674, 0.1883], ["P", "4e", 0.1276, 0.5529, 0.3061]]}}, "values": {"formation_energy_eV_per_atom": -0.48, "energy_above_hull_meV_per_atom": 0, "cohesive_energy_eV_per_atom": 5.44, "band_gap_eV": 0.0, "states_at_fermi_level_per_eV_per_atom": 0.28, "unenhanced_sommerfeld_coefficient_mJ_per_K2_per_mol_of_atoms": 0.67, "density_g_per_cm3": 9.07, "volume_Å3_per_atom": 14.0, "magnetic_order": "none", "dimensions_of_bonding": 3, "is_polar": false, "nearest_neighbours_Å": {"Ru–P": 2.37, "Ru–Ge": 2.49}, "neighbours": {"Ru1": "4 P at 2.38 to 2.44 Å, 2 Ge at 2.51 and 2.60 Å and 5 Ru at 2.83 to 2.99 Å", "Ru2": "2 P at 2.37 and 2.40 Å, 4 Ge at 2.49 to 2.55 Å and 5 Ru at 2.83 to 3.11 Å", "Ge": "6 Ru at 2.49 to 2.60 Å, 1 Ge at 2.77 Å and 1 P at 2.78 Å [2 more P at 3.10 to 3.15 Å]", "P": "6 Ru at 2.37 to 2.44 Å, 1 Ge at 2.78 Å and 1 P at 2.82 Å"}, "lowest_mixture_of_other_formulas": [{"formula": "Ru2Ge3", "space_group": "Pbcn", "share_of_atoms": 0.417, "formation_energy_eV_per_atom": -0.326, "structure_is_from": "the Materials Project"}, {"formula": "Ru3P2", "space_group": "P-3m1", "share_of_atoms": 0.417, "formation_energy_eV_per_atom": -0.557, "structure_is_from": "Alexandria"}, {"formula": "RuP", "space_group": "Pnma", "share_of_atoms": 0.167, "formation_energy_eV_per_atom": -0.631, "structure_is_from": "the Materials Project"}], "energy_above_that_mixture_meV_per_atom": -7}, "notes_on_the_results": {"notes": ["Through its 4 P, Ru1 shares edges with 5 Ru, and corners with 10 Ru (Ru–P–Ru 77 to 147°). Through its 2 P, Ru2 shares an edge with 1 Ru, and corners with 8 Ru (Ru–P–Ru 76 to 147°). That count leaves out Ge.", "The relaxed crystal is itself among the listed phases, one from Alexandria.", "No lower state came from starting with parallel spins.", "It has no gap, as the valence and conduction bands overlap, by at least 0.44 eV."]}, "run_times": {"relaxation_and_ground_state": ["The learned potential PET-MAD, first guess at the structure, which DFT may not use (16 atoms): 16 s on 4 vCPUs (Intel Xeon).", "r²SCAN single point, 2 runs (16 atoms): 18 s (150 k-points, light settings) and 22 s (48 k-points, spin-polarised) on 4 vCPUs (AMD EPYC).", "r²SCAN single point, 3 runs (16 atoms): from 11 s (150 k-points, spin-polarised, light settings) to 17 s (384 k-points) on 16 vCPUs (AMD EPYC), summing to 40 s.", "r²SCAN relaxation (16 atoms, 180 k-points, 7 steps): 18 s on 16 vCPUs (AMD EPYC).", "r²SCAN single point with band energies, 3 runs (16 atoms, 200 k-points): from 12 s (bands at 27 k-points) to 22 s (bands at 311 k-points) on 16 vCPUs (AMD EPYC), summing to 47 s.", "Together these used 32 vCPU-minutes."]}}